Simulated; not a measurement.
{"series": "β-Hydride elimination from X in CaX2, in the gas", "what_changes": "the ligand X", "about": "These values are gathered from the members' own records, and the series may have further members that aren't given here. A pair of members is compared in the methods that have both. The methods disagree on it if two put it in opposite orders, each by more than any stated margin, and it's otherwise too close to tell if one is within that margin. Signs are counted likewise. A percentage is null where the mean size is within the margin. Agreement between methods doesn't show that they're right.", "quantities": [{"quantity": "the reaction's enthalpy at 298 K, in kJ/mol", "methods_and_checks": ["Single points, in Gaussian bases, on PBE0-D3(BJ) structures, with shared vibrational and spin–orbit terms. CCSD(T) is in a triple-zeta basis, with MP2's correction to quadruple zeta. A member may never have been made. The check that follows covers only the members that are marked as within it. On 16 measured enthalpies of reductive elimination (of H2, CH4, SiH4 or a halogen, mostly from groups 13 and 14), ωB97M-V is off by a mean of 11 kJ/mol (3.7%), and passes the marks that were set beforehand."], "members": [{"member": "CaEt2 (X = Et)", "ωB97M-V": 84.3, "PBE0-D3(BJ)": 102.2, "r²SCAN-D4": 99.8, "ωB97M(2)": 86.9, "CCSD(T)": 87.7}, {"member": "Ca(NMe2)2 (X = NMe2, dimethylamido)", "ωB97M-V": 154.0, "PBE0-D3(BJ)": 171.9, "r²SCAN-D4": 170.8, "ωB97M(2)": 157.8, "CCSD(T)": 158.0}, {"member": "Ca(NEt2)2 (X = NEt2, diethylamido)", "ωB97M-V": 152.7, "PBE0-D3(BJ)": 167.4, "r²SCAN-D4": 164.5, "ωB97M(2)": 157.4, "CCSD(T)": 161.6}, {"member": "Ca(OMe)2 (X = OMe, methoxo)", "ωB97M-V": 241.4, "PBE0-D3(BJ)": 256.0, "r²SCAN-D4": 258.9, "ωB97M(2)": 244.9, "CCSD(T)": 246.1}, {"member": "Ca(OEt)2 (X = OEt, ethoxo)", "ωB97M-V": 217.5, "PBE0-D3(BJ)": 229.2, "r²SCAN-D4": 230.8, "ωB97M(2)": 223.0, "CCSD(T)": 227.2}, {"member": "Ca(OiPr)2 (X = OiPr, isopropoxo)", "ωB97M-V": 204.0, "PBE0-D3(BJ)": 213.8, "r²SCAN-D4": 215.2, "ωB97M(2)": 211.1, "CCSD(T)": 217.0}], "agreement": {"margin": 4.0, "all methods": {"on_each_member's_sign": {"agree": 6, "disagree": 0}, "on_each_pair's_order": {"agree": 14, "disagree": 0, "too_close_to_tell": 1}}, "PBE0-D3(BJ) against ωB97M-V": {"on_each_member's_sign": {"agree": 6, "disagree": 0}, "on_each_pair's_order": {"agree": 14, "disagree": 0, "too_close_to_tell": 1}, "mean_difference": 14.4, "mean_absolute_difference_as_percent_of_the_mean_size": 8.2, "mean_absolute_difference_in_changes_between_members_as_percent_of_their_mean_size": 5.7}, "r²SCAN-D4 against ωB97M-V": {"on_each_member's_sign": {"agree": 6, "disagree": 0}, "on_each_pair's_order": {"agree": 14, "disagree": 0, "too_close_to_tell": 1}, "mean_difference": 14.3, "mean_absolute_difference_as_percent_of_the_mean_size": 8.2, "mean_absolute_difference_in_changes_between_members_as_percent_of_their_mean_size": 4.7}, "ωB97M(2) against ωB97M-V": {"on_each_member's_sign": {"agree": 6, "disagree": 0}, "on_each_pair's_order": {"agree": 14, "disagree": 0, "too_close_to_tell": 1}, "mean_difference": 4.53, "mean_absolute_difference_as_percent_of_the_mean_size": 2.6, "mean_absolute_difference_in_changes_between_members_as_percent_of_their_mean_size": 2.9}, "CCSD(T) against ωB97M-V": {"on_each_member's_sign": {"agree": 6, "disagree": 0}, "on_each_pair's_order": {"agree": 14, "disagree": 0, "too_close_to_tell": 1}, "mean_difference": 7.28, "mean_absolute_difference_as_percent_of_the_mean_size": 4.1, "mean_absolute_difference_in_changes_between_members_as_percent_of_their_mean_size": 6.7}}}, {"quantity": "the saddle point's enthalpy over the separate reactants at 298 K, in kJ/mol", "methods_and_checks": ["Single points, in Gaussian bases, on PBE0-D3(BJ) structures, with shared vibrational and spin–orbit terms. CCSD(T) is in a triple-zeta basis, with MP2's correction to quadruple zeta. A member may never have been made. The check that follows covers only the members that are marked as within it. A check on 9 measured activation energies (of β-hydride elimination from alkyls of B, Al and Ga, and of the decay of SiH4, Si2H6 and GeH4) missed its marks, as only 5 gave a saddle in PBE0. With ωB97M-V added for such saddles, 9 of the same cases give one, and ωB97M-V is off by a mean of 10 kJ/mol (6.3%), and most on Si2H6, whose saddle lies under its products. Its changes between like molecules are 83% off, and too few are clear for a verdict."], "members": [{"member": "CaEt2 (X = Et)", "note": "In enthalpy the saddle lies below the separate products, so parting those takes more than this barrier.", "ωB97M-V": 73.6, "PBE0-D3(BJ)": 75.1, "r²SCAN-D4": 67.0, "ωB97M(2)": 77.1, "CCSD(T)": 75.3}, {"member": "Ca(NMe2)2 (X = NMe2, dimethylamido)", "note": "In enthalpy the saddle lies below the separate products, so parting those takes more than this barrier.", "ωB97M-V": 88.5, "PBE0-D3(BJ)": 99.1, "r²SCAN-D4": 92.9, "ωB97M(2)": 91.4, "CCSD(T)": 87.6}, {"member": "Ca(NEt2)2 (X = NEt2, diethylamido)", "note": "In enthalpy the saddle lies below the separate products, so parting those takes more than this barrier.", "ωB97M-V": 86.4, "PBE0-D3(BJ)": 93.2, "r²SCAN-D4": 84.5, "ωB97M(2)": 90.0, "CCSD(T)": 87.5}, {"member": "Ca(OEt)2 (X = OEt, ethoxo)", "note": "In enthalpy the saddle lies below the separate products, so parting those takes more than this barrier.", "ωB97M-V": 140.5, "PBE0-D3(BJ)": 152.3, "r²SCAN-D4": 151.1, "ωB97M(2)": 146.5, "CCSD(T)": 148.6}, {"member": "Ca(OiPr)2 (X = OiPr, isopropoxo)", "note": "PBE0-D3(BJ) gave no saddle here that could be followed down to both sides, so for this barrier the structures and vibrations of the saddle and the reactants are ωB97M-V's. In enthalpy the saddle lies below the separate products, so parting those takes more than this barrier.", "ωB97M-V": 117.6, "PBE0-D3(BJ)": 123.0, "r²SCAN-D4": 117.7, "ωB97M(2)": 125.6, "CCSD(T)": 128.7}], "agreement": {"margin": 4.0, "all methods": {"on_each_member's_sign": {"agree": 5, "disagree": 0}, "on_each_pair's_order": {"agree": 9, "disagree": 0, "too_close_to_tell": 1}}, "PBE0-D3(BJ) against ωB97M-V": {"on_each_member's_sign": {"agree": 5, "disagree": 0}, "on_each_pair's_order": {"agree": 9, "disagree": 0, "too_close_to_tell": 1}, "mean_difference": 7.22, "mean_absolute_difference_as_percent_of_the_mean_size": 7.1, "mean_absolute_difference_in_changes_between_members_as_percent_of_their_mean_size": 15.6}, "r²SCAN-D4 against ωB97M-V": {"on_each_member's_sign": {"agree": 5, "disagree": 0}, "on_each_pair's_order": {"agree": 9, "disagree": 0, "too_close_to_tell": 1}, "mean_difference": 1.32, "mean_absolute_difference_as_percent_of_the_mean_size": 4.7, "mean_absolute_difference_in_changes_between_members_as_percent_of_their_mean_size": 24.7}, "ωB97M(2) against ωB97M-V": {"on_each_member's_sign": {"agree": 5, "disagree": 0}, "on_each_pair's_order": {"agree": 9, "disagree": 0, "too_close_to_tell": 1}, "mean_difference": 4.8, "mean_absolute_difference_as_percent_of_the_mean_size": 4.7, "mean_absolute_difference_in_changes_between_members_as_percent_of_their_mean_size": 7.7}, "CCSD(T) against ωB97M-V": {"on_each_member's_sign": {"agree": 5, "disagree": 0}, "on_each_pair's_order": {"agree": 9, "disagree": 0, "too_close_to_tell": 1}, "mean_difference": 4.22, "mean_absolute_difference_as_percent_of_the_mean_size": 4.5, "mean_absolute_difference_in_changes_between_members_as_percent_of_their_mean_size": 18.8}}}]}